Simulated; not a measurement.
{"material": "SrPd5", "structure_type": "space group P6/mmm", "space_group": "P6/mmm (191)", "method": "Plane-wave PAW DFT, on a perfect, fully ordered crystal. r²SCAN, PBEsol and RPBE each relaxed it at 0 K within its space group, and searched its primitive cell for a lower electronic or magnetic state. Each keeps its own lattice. The main method is r²SCAN, whose lattice and moments any further method takes, with no such search. Spin–orbit coupling is left out unless it's named. The linearised Boltzmann equation was solved with harmonic phonons and their couplings from density-functional perturbation theory. It leaves out thermal expansion, anharmonicity, defects, and scattering by other electrons or by spins. A mean resistivity is that of the mean conductivity. A mean free path is the Fermi surface's ρλ over the resistivity, unless it's weighted by the current.", "lab_check": "This method missed its lab check. At room temperature the main method differed from the measured phonon-limited resistivities of 10 compounds by a factor of 1.6 on average (7 too low). Studies of one compound can differ by 70%. It differed from 16 less certain values, most of which include defects' resistance, by a factor of 1.9 on average (15 too low).", "conventional_cell_by_method": {"r²SCAN": {"a_A": 5.4112, "c_A": 4.3923}, "PBEsol": {"a_A": 5.3582, "c_A": 4.3613}, "RPBE": {"a_A": 5.5214, "c_A": 4.4823}}, "primitive_cell_in_r²SCAN": {"vectors_A": [[5.4112, 0.0, 0.0], [-2.7056, 4.6862, 0.0], [0.0, 0.0, 4.3923]], "fractional_sites": [["Sr", 0.0, 0.0, 0.0], ["Pd", 0.3333, 0.6667, 0.0], ["Pd", 0.6667, 0.3333, 0.0], ["Pd", 0.5, 0.0, 0.5], ["Pd", 0.0, 0.5, 0.5], ["Pd", 0.5, 0.5, 0.5]]}, "by_method": {"r²SCAN": {"resistivity_uohm_cm": {"295 K": {"along a": 22.0, "along c": 17.0, "mean": 20.1}, "373 K": {"along a": 28.1, "along c": 21.8, "mean": 25.7}, "673 K": {"along a": 50.8, "along c": 40.2, "mean": 46.7}}, "at_295_K": {"mean_free_path_nm": {"along a": 5.88, "along c": 4.28}, "current_weighted_mean_free_path_nm": {"along a": 7.34, "along c": 4.98}}, "on_the_0_K_Fermi_surface": {"electron_phonon_coupling": 0.368, "transport_coupling": {"along a": 0.367, "along c": 0.431}, "log_mean_phonon_meV": 10.7, "squared_plasma_energy_eV2": {"along a": 18.3, "along c": 28.9}}}, "PBEsol": {"resistivity_uohm_cm": {"295 K": {"along a": 19.9, "along c": 14.9, "mean": 17.9}, "373 K": {"along a": 25.4, "along c": 19.1, "mean": 22.9}, "673 K": {"along a": 46.3, "along c": 35.9, "mean": 42.2}}, "at_295_K": {"mean_free_path_nm": {"along a": 6.16, "along c": 4.69}, "current_weighted_mean_free_path_nm": {"along a": 7.33, "along c": 5.21}}, "on_the_0_K_Fermi_surface": {"electron_phonon_coupling": 0.342, "transport_coupling": {"along a": 0.342, "along c": 0.396}, "log_mean_phonon_meV": 11.4, "squared_plasma_energy_eV2": {"along a": 18.9, "along c": 29.6}}}, "RPBE": {"resistivity_uohm_cm": {"295 K": {"along a": 24.0, "along c": 18.5, "mean": 21.8}, "373 K": {"along a": 30.5, "along c": 23.6, "mean": 27.8}, "673 K": {"along a": 55.4, "along c": 44.0, "mean": 51.0}}, "at_295_K": {"mean_free_path_nm": {"along a": 5.59, "along c": 4.07}, "current_weighted_mean_free_path_nm": {"along a": 6.87, "along c": 4.7}}, "on_the_0_K_Fermi_surface": {"electron_phonon_coupling": 0.341, "transport_coupling": {"along a": 0.346, "along c": 0.405}, "log_mean_phonon_meV": 10.1, "squared_plasma_energy_eV2": {"along a": 16.0, "along c": 25.0}}}, "r²SCAN with spin–orbit coupling": {"resistivity_uohm_cm": {"295 K": {"along a": 23.8, "along c": 17.8, "mean": 21.4}, "373 K": {"along a": 30.4, "along c": 22.7, "mean": 27.3}, "673 K": {"along a": 55.5, "along c": 42.2, "mean": 50.2}}, "at_295_K": {"mean_free_path_nm": {"along a": 5.6, "along c": 4.15}, "current_weighted_mean_free_path_nm": {"along a": 6.98, "along c": 4.79}}, "on_the_0_K_Fermi_surface": {"electron_phonon_coupling": 0.374, "transport_coupling": {"along a": 0.373, "along c": 0.436}, "log_mean_phonon_meV": 10.6, "squared_plasma_energy_eV2": {"along a": 17.3, "along c": 28.0}}}}, "mean_resistivity_at_295_K": {"range_across_methods_as_percent_of_their_mean": 19.0, "over_copper's_in_the_same_functional": {"r²SCAN": 12.1, "PBEsol": 11.1, "RPBE": 11.7, "r²SCAN with spin–orbit coupling": 12.9}}, "convergence_in_r²SCAN_at_295_K": {"meshes": {"electrons": [12, 12, 12], "phonons": [3, 3, 3], "scattering": [12, 12, 12]}, "compared_with": "only a scattering mesh of half the divisions", "largest_change_of_the_resistivity_along_an_axis_percent": 0.9}, "run_times": ["r²SCAN relaxation of the crystal, with a search for lower electronic states, in the DFT code (6 atoms): 66 s on 32 vCPUs (AMD EPYC).", "PBEsol relaxation of the crystal, with a search for lower electronic states, in the DFT code (6 atoms): 47 s on 32 vCPUs (AMD EPYC 9755).", "RPBE relaxation of the crystal, with a search for lower electronic states, in the DFT code (6 atoms): 39 s on 32 vCPUs (AMD EPYC 9755).", "r²SCAN phonons and phonon-limited resistivity, in the DFT code (6 atoms): 1,227 s on 32 vCPUs (AMD EPYC 9755).", "PBEsol phonons and phonon-limited resistivity, in the DFT code, 2 runs (6 atoms): 48 to 90 s each on one H100.", "RPBE phonons and phonon-limited resistivity, in the DFT code (6 atoms): 66 s on one H100.", "r²SCAN with spin–orbit coupling phonons and phonon-limited resistivity, in the DFT code (6 atoms): 220 s on one H100.", "r²SCAN phonons and phonon-limited resistivity, in the DFT code (6 atoms): 66 s on one H100.", "RPBE phonons and phonon-limited resistivity, in the DFT code (6 atoms): 797 s on 32 vCPUs (AMD EPYC 9755).", "r²SCAN with spin–orbit coupling phonons and phonon-limited resistivity, in the DFT code (6 atoms): 5,544 s on 32 vCPUs (AMD EPYC 9755)."]}